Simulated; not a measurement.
{"formula": "BaPdGe", "space_group": "P2_13", "property": "relaxed structure and formation energy", "method": {"name": "r²SCAN", "program": "dft", "known_error": "On alloys and other crystals with few anions or none in our tests, it missed measured formation enthalpies by 0.05 eV per atom and volumes by 1.5% on average. Its competing phases and elements may have used any of our builds. Put on one zero, their energies agreed within 0.13 meV per atom in nine of ten, but about one magnetic run in fifty ended in another state."}, "notes": ["A learned potential took the relaxation's first steps, and DFT finished it. No distortion of lower symmetry was looked for, except any that an order of spins or orbitals brings, so the crystal may be unstable against one.", "The hull is built from a list of measured and predicted phases of these elements, in the same method. Most of those were relaxed by a learned potential and then loosely by DFT, which in a few left the potential's cell as it was.", "In our tests the cohesive energies of 22 transition metals missed by 0.4 eV per atom on average, and a compound carries its elements' errors in proportion.", "The states at the Fermi level are averaged over about 0.1 eV.", "The formation energy is relative to bcc Ba, fcc Pd (ferromagnetic in r²SCAN, unlike the real metal; the moments lower that metal by about 10 meV per Pd atom) and diamond Ge."], "caution": "Some of these results are doubtful; see the notes after them.", "structure": {"cell": {"a": 6.806}, "sites": [["Ba", "4a", 0.1126, 0.1126, 0.1126], ["Pd", "4a", 0.8424, 0.8424, 0.8424], ["Ge", "4a", 0.409, 0.409, 0.409]], "relaxed_in": "r²SCAN", "before_relaxation": {"source": "a calculated one, made by putting other elements into a structure from the Materials Project or the Crystallography Open Database and relaxing it with the learned potential PET-OMat", "space_group": "P2_13", "cell": {"a": 6.886}, "sites": [["Ba", "4a", 0.1142, 0.1142, 0.1142], ["Pd", "4a", 0.8443, 0.8443, 0.8443], ["Ge", "4a", 0.408, 0.408, 0.408]]}}, "values": {"formation_energy_eV_per_atom": -0.822, "energy_above_hull_meV_per_atom": 0, "cohesive_energy_eV_per_atom": 4.16, "band_gap_eV": 0.0, "states_at_fermi_level_per_eV_per_atom": 0.22, "unenhanced_sommerfeld_coefficient_mJ_per_K2_per_mol_of_atoms": 0.53, "density_g_per_cm3": 6.66, "volume_Å3_per_atom": 26.28, "magnetic_order": "none", "dimensions_of_bonding": 3, "is_polar": false, "nearest_neighbours_Å": {"Pd–Ge": 2.45, "Ba–Pd": 3.19}, "neighbours": {"Ba": "4 Pd (1 at 3.19 and 3 at 3.48 Å) and 4 Ge (1 at 3.49 and 3 at 3.54 Å) [3 more Ge at 3.81 Å]", "Pd": "3 Ge at 2.45 Å and 4 Ba (1 at 3.19 and 3 at 3.48 Å)", "Ge": "3 Pd at 2.45 Å and 4 Ba (1 at 3.49 and 3 at 3.54 Å) [3 more Ba at 3.81 Å]"}, "lowest_mixture_of_other_formulas": [{"formula": "Ba3Pd4Ge4", "space_group": "Immm", "share_of_atoms": 0.407, "formation_energy_eV_per_atom": -0.722, "structure_is_from": "OQMD"}, {"formula": "Ba2Pd2Ge", "space_group": "Fdd2", "share_of_atoms": 0.37, "formation_energy_eV_per_atom": -0.709, "structure_is_by_analogy": true}, {"formula": "Ba2PdGe3", "space_group": "Fmmm", "share_of_atoms": 0.222, "formation_energy_eV_per_atom": -0.736, "structure_is_from": "Alexandria"}], "energy_above_that_mixture_meV_per_atom": -102}, "notes_on_the_results": {"notes": ["Learned potentials relaxed some other structures of this formula and put them higher, and DFT didn't calculate them, so one may still be lower. The nearest is in space group Pnma, and is estimated to lie about 50 meV per atom higher.", "The relaxed crystal is itself among the listed phases, one built by analogy with a form of BaPtGe.", "No lower state came from starting with parallel spins.", "It has no gap, as the valence and conduction bands overlap, by at least 0.63 eV."]}, "run_times": {"relaxation_and_ground_state": ["The learned potential PET-MAD, first guess at the structure, which DFT may not use (12 atoms): 11 s on 4 vCPUs (Intel Xeon).", "r²SCAN single point, 4 runs (12 atoms): from 6 s (5×5×5 k-mesh, light settings) to 20 s (250 k-points) on 4 vCPUs (Intel Xeon 6975P-C), summing to 46 s.", "r²SCAN single point (12 atoms, 5×5×5 k-mesh, spin-polarised, light settings): 6 s on 16 vCPUs (AMD EPYC).", "r²SCAN relaxation (12 atoms, 128 k-points, 4 steps): 20 s on 4 vCPUs (Intel Xeon 6975P-C).", "r²SCAN single point with band energies (12 atoms, 128 k-points, bands at 58 k-points): 14 s on 16 vCPUs (AMD EPYC).", "r²SCAN single point with band energies, 3 runs (12 atoms, 128 k-points): from 19 s (bands at 9 k-points) to 65 s (bands at 163 k-points) on 4 vCPUs, summing to 1.8 min.", "Together these used 18 vCPU-minutes."]}}